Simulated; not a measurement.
{"formula": "N2S3O2", "space_group": "C2/c", "property": "spin–orbit splittings at the band edges", "method": {"name": "r²SCAN with spin–orbit coupling", "program": "dft", "known_error": "In our tests on 11 semiconductors with no atom heavier than tellurium, r²SCAN's split-off energies were typically 5% under the measured ones (in Carrier and Wei, arXiv:cond-mat/0403409), while its gaps are usually too narrow, and its spin splittings have had only one test against measurement (Sakano et al., arXiv:1205.3005)."}, "notes": ["The bands, and so the gap, were made self-consistent with spin–orbit coupling, with no atom moved.", "The crystal has an inversion, which with time reversal keeps every level twofold, so no band's spins are split.", "Coordinates of k are in the reciprocal axes of the conventional cell."], "caution": "The crystal's structure or ground state is in some doubt; see the notes after the results.", "values": {"r²SCAN_gap_without_the_coupling_eV": 1.51, "r²SCAN_gap_with_the_coupling_eV": 1.52, "valence_top_at": "zone-boundary point k = (1, 0, 0)", "conduction_bottom_at": "near k = (1, 0.42, −0.02)", "valence_spin_splitting_meV": 0, "valence_spin_splitting_coefficient_α_eV_Å": 0, "conduction_spin_splitting_meV": 0, "conduction_spin_splitting_coefficient_α_eV_Å": 0}, "structure": {"cell": {"a": 16.301, "b": 4.502, "c": 6.375, "beta": 97.16}, "sites": [["N", "8f", 0.0703, 0.1387, 0.1924], ["S", "4e", 0, 0.3746, 0.25], ["S", "8f", 0.1552, 0.2304, 0.1299], ["O", "8f", 0.1721, 0.4493, 0.6215]], "relaxed_in": "r²SCAN+rVV10", "starting_structure": "a measured one from the Crystallography Open Database"}, "ground_state": {"method": "r²SCAN+rVV10", "program": "dft", "energy_above_hull_meV_per_atom": 309, "magnetic_order": "none"}, "notes_on_the_results": {"notes": ["Without the coupling, neither edge is a threefold level that lies clear of the other bands, so no split-off energy is given.", "The remaining notes are on the crystal's structure and ground state.", "Learned potentials relaxed some other structures of this formula and put them higher, and DFT didn't calculate them, so one may still be lower.", "In our tests on crystals of molecules, so narrow a gap in r²SCAN+rVV10 was typically 25 to 40% narrower than HSE06's, which may itself be too narrow."]}, "run_times": {"this_property": ["r²SCAN single point (14 atoms, 48 k-points): 4 s on 4 vCPUs (AMD EPYC 9R45).", "r²SCAN single point (14 atoms, 196 k-points): 7 s on 16 vCPUs (AMD EPYC).", "r²SCAN single point with band energies, 3 runs (14 atoms, 48 k-points): from 7 s (bands at 15 k-points) to 13 s (bands at 22 k-points) on 4 vCPUs, summing to 29 s.", "r²SCAN+SOC single point with band energies (14 atoms, 48 k-points, with a search for the band edges over many further k-points): 9 s on 16 vCPUs (AMD EPYC).", "Together these used 6.5 vCPU-minutes."]}}